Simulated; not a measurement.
{"material": "amorphous Ge₅₀Pb₃₆Al₁₄ oxide", "nominal_atomic_percent": {"Al": 5.45, "Ge": 19.46, "O": 61.09, "Pb": 14.01}, "how_its_cells_were_made": "The learned potential PET-MAD-S 1.6 cooled 6 melts of about 100 atoms (starting temperature 3400 to 3800 K) at 76 to 84 K/ps, with its pressure corrected to DFT's, to 45% of their starting temperature, and then to 300 K in a few ps. VASP, in r²SCAN+rVV10 without spin, then relaxed each glass's atoms and volume at 0 K. Springs kept the hot anions from pairing. So fast a quench leaves more disorder than a real glass has, and the composition may really crystallise or unmix.", "cell": "Number 2 of 6. One cell's values scatter about the glass's.", "atoms_in_the_cell": {"Al": 6, "Ge": 20, "O": 63, "Pb": 14}, "structure": {"method": "A learned potential's quench, last relaxed in r²SCAN+rVV10 by our DFT code.", "cubic_cell_side_angstrom": 11.688, "positions_angstrom": {"Al": [[5.91, 2.38, 4.19], [8.35, 4.21, 8.28], [9.9, 5.97, 10.39], [6.03, 6.58, 3.04], [0.06, 8.22, 4.03], [1.09, 5.18, 11.61]], "Ge": [[3.58, 2.22, 0.41], [9.15, 9.18, 2.78], [4.05, 4.24, 2.52], [4.52, 1.92, 8.87], [7.29, 1.13, 8.22], [7.96, 1.81, 1.92], [6.44, 6.46, 8.17], [10.93, 11.59, 1.91], [1.89, 3.2, 9.46], [7.61, 7.36, 0.55], [1.03, 6.0, 6.09], [11.58, 11.14, 7.9], [0.69, 10.96, 4.88], [1.3, 2.91, 2.3], [3.08, 10.96, 8.02], [7.16, 5.08, 5.53], [1.32, 8.1, 0.98], [10.38, 2.49, 3.27], [3.69, 0.08, 4.9], [6.4, 1.37, 11.35]], "O": [[5.0, 7.27, 8.78], [10.42, 7.46, 9.62], [4.08, 0.22, 9.12], [6.02, 6.12, 6.47], [3.91, 3.96, 0.74], [7.17, 2.82, 0.45], [1.17, 4.22, 6.06], [7.71, 11.53, 7.19], [7.48, 0.45, 0.83], [10.01, 2.13, 4.93], [5.37, 3.19, 2.77], [11.51, 9.45, 8.32], [0.03, 6.45, 7.43], [11.08, 5.66, 11.67], [1.98, 6.58, 0.49], [7.17, 1.4, 3.48], [7.81, 10.1, 3.37], [2.74, 6.33, 6.42], [9.69, 4.62, 9.3], [8.74, 7.73, 1.84], [0.35, 6.6, 4.62], [1.75, 4.82, 10.01], [4.54, 1.56, 4.93], [2.64, 2.05, 10.6], [6.42, 6.34, 1.34], [1.06, 3.67, 0.75], [2.54, 3.78, 3.31], [1.95, 0.47, 4.88], [1.12, 9.27, 5.04], [0.21, 7.83, 2.3], [3.04, 9.3, 8.51], [1.54, 0.09, 8.07], [7.0, 8.8, 11.51], [5.57, 8.26, 3.15], [0.39, 2.59, 8.86], [9.98, 10.07, 1.5], [10.04, 8.6, 4.15], [3.88, 10.94, 6.46], [7.04, 0.53, 9.9], [0.13, 1.54, 2.6], [3.23, 3.0, 8.24], [8.46, 2.45, 8.38], [9.52, 0.85, 2.5], [11.58, 3.85, 3.2], [2.57, 9.25, 1.49], [4.15, 10.61, 3.71], [11.22, 11.39, 6.16], [5.78, 1.91, 7.67], [6.43, 3.52, 5.4], [2.52, 1.62, 1.68], [4.44, 5.78, 3.2], [5.3, 2.58, 10.3], [11.62, 0.03, 0.3], [6.83, 4.89, 8.83], [9.05, 3.24, 2.3], [0.68, 9.01, 11.28], [11.6, 10.76, 3.33], [8.34, 6.17, 11.21], [7.63, 7.72, 8.46], [7.33, 5.92, 4.04], [8.54, 4.92, 6.63], [10.46, 0.2, 8.98], [4.83, 0.95, 0.46]], "Pb": [[9.89, 7.86, 7.41], [3.4, 8.42, 3.51], [5.97, 10.29, 2.09], [1.15, 7.61, 9.22], [6.27, 9.31, 9.45], [10.32, 2.11, 10.18], [10.91, 3.3, 6.73], [6.09, 4.73, 11.23], [2.09, 11.03, 0.01], [10.24, 9.75, 10.69], [10.36, 5.69, 2.27], [4.09, 8.09, 6.8], [3.46, 4.04, 5.92], [8.67, 0.04, 5.08]]}}, "density": {"method": "The volume that VASP's r²SCAN+rVV10 gave after the learned potential's quench.", "known_error": "It was 4% from the measured density (root mean square) in 45 oxide glasses and dense films.", "g_per_cm3": 5.74}, "thermal_conductivity": {"method": "Calculated by the harmonic theory of Allen and Feldman, in r²SCAN+rVV10 without spin, by our plane-wave PAW DFT code. That relaxed the cell's atoms again at its volume, to 0.003 eV/Å, and found its force constants by perturbation theory, at 500 eV and Γ. They were interpolated to 4×4×4 wavevectors, with the long-ranged forces of the Born charges. A mode's diffusivity sums its couplings to the others by the heat flux, and we gave that sum's delta function a Gaussian's standard deviation of 0.97 meV, which is four spacings of the lower half of the modes. The modes have Bose–Einstein statistics, and the structure is frozen at every temperature. Anharmonicity, the long free paths of sound waves, any electrons' heat and a film's interfaces are left out.", "known_error": "It usually reads low, and it failed its check on films. For about 55 bulk oxide glasses at room temperature, it gave a median 0.8 of the measured value, and 0.65 to 1.1 for eight in ten. About a quarter of those were measured as diffusivities, which we multiplied by our own heat capacities. For 19 oxide and nitride films the median was 0.8 too, but that range was 0.5 to 1.6, and it predicted the changes between one laboratory's films no better than assuming none. In–Zn and In–Ga–Zn oxides read 0.45 to 0.75, and no oxide of Hf or Zr could be checked. Other temperatures are nearly unchecked, and the cold values can be much lower still, as Si₃N₄'s was at 100 K.", "at_300_k_w_per_m_k": 0.465, "along_x_y_and_z_at_300_k_w_per_m_k": [0.485, 0.43, 0.481], "by_temperature_w_per_m_k": {"100 K": 0.275, "150 K": 0.352, "200 K": 0.403, "250 K": 0.439, "300 K": 0.465, "400 K": 0.498, "500 K": 0.517, "600 K": 0.529}}, "dielectric_response": {"method": "Perturbation theory in r²SCAN+rVV10 by our DFT code, on a shifted 2×2×2 mesh, with the ions' part from the harmonic modes at Γ. One soft mode can dominate that part in a cell.", "known_error": "These weren't themselves checked against measurements. In 356 oxide cells both constants were a median 2% above those of a method in VASP, whose static constant erred by about 25% against measured oxides. That one was 1.6 to 1.8 times too high for five of nine films with much La or Zr, and only 0.4 to 0.6 of the four highest measured constants, those of Nb₂O₅, SrTa₂O₆, LaLuO₃ and a bismuth borate.", "electronic_dielectric_constant": 3.61, "static_dielectric_constant": 14.0, "mean_born_charges_e": {"Al": 2.77, "Ge": 3.4, "O": -2.0, "Pb": 2.96}}, "run_times": ["r²SCAN+rVV10 relaxation, perturbation theory with a field and Allen–Feldman sums in our DFT code (103 atoms): 1,411 s on 16 vCPUs (Intel Xeon)."]}